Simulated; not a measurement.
{"formula": "BaCa2AgF8", "space_group": "P-1", "property": "electric field gradients and quadrupole couplings", "method": {"name": "r²SCAN", "program": "dft", "known_error": "In our tests on 74 crystals, none a known magnet or with a U, 83 quadrupole couplings lay typically 10% from the measured ones, but small ones can be far off, and in four salts with nearly degenerate d orbitals Fe's Mössbauer splittings were mostly 1.6 to 3 times too large."}, "notes": ["The gradients are for atoms at rest. Vzz is the tensor's principal value of largest size. A coupling is the size of eQVzz/h, for the isotope's tabulated quadrupole moment Q (Stone, IAEA, INDC(NDS)-0833, 2021). A site's number counts its element's sites in the structure's order.", "The gradients are those of the magnetic state, whose order, uneven filling of the orbitals or slight distortion can give a site a gradient or an asymmetry that the structure's symmetry forbids. Where it makes a site's atoms differ, the largest is given. An NQR line leaves out the hyperfine field of that order, which would split it.", "The remaining notes are on the crystal's structure and ground state.", "r²SCAN can choose the wrong magnetic order, or give one to a crystal that really has none."], "caution": "Some of these results are doubtful; see the notes after them.", "values": {"sites": {"Ag": {"Vzz_1e21_V_per_m2": -14.5, "asymmetry": 0.59}, "Ba": {"Vzz_1e21_V_per_m2": -8.19, "asymmetry": 0.29, "Vzz_axis": "at 46° to its shortest bond (to F)", "isotope": "137Ba", "quadrupole_coupling_size_MHz": 46.8, "highest_NQR_line_MHz": 23.7}, "Ca": {"Vzz_1e21_V_per_m2": 1.48, "asymmetry": 0.84, "isotope": "43Ca", "quadrupole_coupling_size_MHz": 1.46, "highest_NQR_line_MHz": 0.29}, "F1": {"Vzz_1e21_V_per_m2": 1.61, "asymmetry": 0.95}, "F2": {"Vzz_1e21_V_per_m2": 9.57, "asymmetry": 0.24}, "F3": {"Vzz_1e21_V_per_m2": 8.4, "asymmetry": 0.16}, "F4": {"Vzz_1e21_V_per_m2": 2.19, "asymmetry": 0.23}}}, "structure": {"cell": {"a": 4.028, "b": 5.762, "c": 7.907, "alpha": 86.18, "beta": 89.67, "gamma": 86.34}, "sites": [["Ag", "1a", 0, 0, 0], ["Ba", "1b", 0, 0, 0.5], ["Ca", "2i", 0.496, 0.4886, 0.7598], ["F", "2i", 0.0223, 0.3209, 0.2523], ["F", "2i", 0.0454, 0.2173, 0.7811], ["F", "2i", 0.4326, 0.7518, 0.9845], ["F", "2i", 0.5096, 0.7209, 0.4843]], "relaxed_in": "r²SCAN", "starting_structure": "a calculated one from the Alexandria database"}, "ground_state": {"method": "r²SCAN", "program": "dft", "energy_above_hull_meV_per_atom": 68, "magnetic_order": "ferromagnetic", "kind_of_order_is_decided_in_this_method": false}, "notes_on_the_results": {"notes": ["Where the asymmetry is near 1, Vzz's sign and axis say little.", "The remaining notes are on the crystal's structure and ground state.", "The magnetic order is undecided, since the lowest states are too close to rank with confidence.", "The gap depends on the order: in r²SCAN and on the same k-points, another state, with opposed spins and no net moment, has a gap that is 0.08 eV wider.", "Without a U, the gap in r²SCAN of a compound with moments on an open d shell can be several times too narrow."]}, "run_times": {"this_property": ["r²SCAN single point with electric field gradients (12 atoms, 240 k-points, spin-polarised): 34 s on 16 vCPUs (AMD EPYC)."]}}